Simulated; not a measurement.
{"series": "NiCp2* → Ni(Cp)* + (Cp)* (Cp is cyclopentadienyl, C5H5), on the clean faces of conductors", "what_changes": "the face", "about": "These values are gathered from the members' own records, and the series may have further members that aren't given here. A pair of members is compared in the methods that have both. The methods disagree on it if two put it in opposite orders, each by more than any stated margin, and it's otherwise too close to tell if one is within that margin. Signs are counted likewise. A percentage is null where the mean size is within the margin. Agreement between methods doesn't show that they're right.", "quantities": [{"quantity": "the reaction's energy, in eV", "methods_and_checks": ["Plane-wave PAW DFT. rev-vdW-DF2 made the structures and vibrations, from starts that learned potentials proposed, and r²SCAN+rVV10, optB88-vdW and RPBE are single points on those structures. optB88-vdW is close kin to rev-vdW-DF2, so their agreement shows little, and RPBE has no dispersion, so it binds large fragments too weakly. A star marks what is adsorbed. Each fragment is alone in its cell on a clean face, where a film that grows is crowded and rough. Energies are electronic, with no zero-point energy unless they say so. Against 9 binding energies of H, O and small molecules on Ru, Rh and Ir, derived from measurements, the mean absolute error was 0.33 eV (29% of the mean size) in rev-vdW-DF2, 0.49 (43%) in r²SCAN+rVV10, 0.33 (29%) in optB88-vdW and 0.29 (25%) in RPBE. In rev-vdW-DF2, all of them were too strong. RPBE's error is mostly that of NH₃ and two alkanes, which it binds too weakly or not at all. In rev-vdW-DF2, 7 differences between them of over 0.2 eV (0.61 on average) were 25% off, and 100% had the right sign. So rev-vdW-DF2 missed our pass mark (0.2 eV and 25%, with differences under 50% off and 85% right in sign). Trends between faces are barely tested. No measured case had a halogen, a precursor or a large ligand, or was on Mo or a compound. In all 26 whole reactions that were checked against tabulated enthalpies (of metal halides, carbonyls and RuO₄), all four methods put the way from the gaseous precursor to the film too far uphill, by a mean 1.6 to 1.9 eV a molecule (47% to 57% of the mean size). Their spread doesn't show this error, and how it's shared among the steps is unknown."], "members": [{"member": "Ni(111)", "note": "NiCp2* is taken as it lands from the gas, with no full bond from its Ni to the slab. A form with one may be much lower, and may be the one in which it lands on another face.", "rev-vdW-DF2": -1.81, "r²SCAN+rVV10": -1.78, "optB88-vdW": -1.85, "RPBE": -1.52}, {"member": "NiSi(010)", "note": "NiCp2* is taken as it lands from the gas, with no full bond from its Ni to the slab. A form with one may be much lower, and may be the one in which it lands on another face. ", "rev-vdW-DF2": -2.62, "r²SCAN+rVV10": -2.95, "optB88-vdW": -2.41, "RPBE": -1.64}, {"member": "NiSi(111)", "note": "NiCp2* is taken as it lands from the gas, with no full bond from its Ni to the slab. A form with one may be much lower, and may be the one in which it lands on another face.", "rev-vdW-DF2": -2.66, "r²SCAN+rVV10": -2.93, "optB88-vdW": -2.57, "RPBE": -1.98}, {"member": "NiSi₂(111)", "note": "NiCp2* is taken as it lands from the gas, with no full bond from its Ni to the slab. A form with one may be much lower, and may be the one in which it lands on another face.", "rev-vdW-DF2": -1.87, "r²SCAN+rVV10": -1.91, "optB88-vdW": -1.89, "RPBE": -1.37}, {"member": "Ni₂Al₃(10-11)", "note": "NiCp2* is taken as it lands from the gas, with no full bond from its Ni to the slab. A form with one may be much lower, and may be the one in which it lands on another face.", "rev-vdW-DF2": -3.15, "r²SCAN+rVV10": -3.32, "optB88-vdW": -3.19, "RPBE": -2.71}, {"member": "δ-Ni₂Si(100)", "note": "NiCp2* is taken as it lands from the gas, with no full bond from its Ni to the slab. A form with one may be much lower, and may be the one in which it lands on another face.", "rev-vdW-DF2": -2.47, "r²SCAN+rVV10": -2.49, "optB88-vdW": -2.37, "RPBE": -1.6}]}, {"quantity": "the barrier, as the rise from the reactants to the highest of them, the top and the products, in eV"}]}